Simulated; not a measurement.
{"material": "amorphous SiO₂/largely crystalline HfO₂ with an oxide layer of 75% V and 25% Sc", "family": "dipole layers between amorphous silica and largely crystalline hafnia", "design": {"dopant": "V", "codopant": "Sc", "share": 25}, "added_cations_1e14_per_cm2": {"Sc": 1.81, "V": 5.44}, "method": "Learned potentials made this structure. NEP89 quenched the two films, and PET-MAD relaxed them, and then, with every mass set to 25 u, melted the middle of the stack at 5000 K, held it at 3200 K for 4.5 ps, cooled it to 1400 K in 9 ps and then to 100 K, and relaxed it. r²SCAN at 500 eV (PAW, Γ point, dipole correction) then relaxed it for up to 12 steps, towards 0.12 eV/Å. Atoms tagged 0 stayed where the potentials put them, and those tagged 2 moved as one body. The undoped stacks' and crystalline oxides' values were calculated beforehand in the DFT code, with the same PAW files. A threshold shift is the vacuum step of a blank, which is the same stack with a layer of HfO₂, less this stack's.", "check_against_measurements": "This method missed its check: for six elements, differences between mean shifts were 0.32 V off, where 0.25 was allowed and predicting no change gives 0.44. That supports a large change's direction, and not its size. The other quantities are unchecked. Measured with Sc alone, in other stacks: −0.05 V for a whole film of its oxide, with fixed charge taken out (Adachi et al., ECS Transactions 11(4), 157, 2007). No measured shift was compared for V.", "limits": "There is no silicon channel, gate metal or fixed charge, and the layer was put at the interface by hand. The potentials have no explicit long-range electrostatics. PET-MAD's energies favour large dipoles more than r²SCAN's do, so it probably exaggerates differences between layers. The slab's free faces can set its gap. The melt's height is fixed by an assumed volume for each oxide, which the added thickness mostly repeats.", "note": "This is one small glass. Its step scatters from glass to glass by 0.6 to 1.2 V, depending on the layer, so only the mean of many is a prediction. A state's shares are as the DFT code divides it among the atoms, and another division would give other shares.", "zero_of_the_shifts": "The blank only adds HfO₂ to HfO₂, which should shift nothing, yet its vacuum step lies 0.26 ± 0.05 V from that of the stack with no layer, for an unknown cause. So the zero of these shifts is unsure by about that much, and those from the blank were mostly more negative than the measured ones. This layer's mean shift is negative from the blank and positive from the stack with no layer, so the calculation doesn't show which way it moves a threshold.", "threshold_shift_of_all_cells_V": {"mean": -0.127, "standard_error": 0.072, "cells": 121, "mean_from_the_stack_with_no_layer": 0.141}, "r2SCAN": {"vacuum_step_hafnia_less_silica_eV": -1.025, "slab_gap_eV": 2.253, "highest_filled_state_shares": {"O": 0.95, "Si": 0.0, "Hf": 0.05, "V": 0.0, "Sc": 0.0}, "lowest_empty_state_shares": {"O": 0.25, "Si": 0.0, "Hf": 0.02, "V": 0.73, "Sc": 0.0}, "threshold_shift_V": 0.251, "largest_force_left_eV_per_angstrom": 0.092, "dopants": {"Sc": {"effective_coordination_number": 4.96, "oxygen_bond_angstrom": 2.051, "share_of_its_oxygens_on_Si": 0.0, "share_of_its_oxygens_on_Hf": 0.82}, "V": {"effective_coordination_number": 3.88, "oxygen_bond_angstrom": 1.718, "share_of_its_oxygens_on_Si": 0.05, "share_of_its_oxygens_on_Hf": 0.52}}, "Si_O_Si_bridges": 47, "oxygens_on_one_Si": 2, "O_O_bonds": 0}, "structure_from_the_learned_potentials": {"cell_angstrom": [10.5, 10.5, 30.0], "elements": "O O O O O O Si O O O O Si O Si O O O O O O Si Si O O O Si O O Si Si O O Si O O O Si Si O O O Si O Si O Si O O O O O Si Si Si O O Si Si O Si O Si O Si O O O Si O O O Si O O O Hf O O O Hf Hf Hf O O O Hf Hf O O O O O O O O O O O Hf O O Hf O Hf O Hf O O Hf Hf O O Hf O O Hf Hf Hf O O O O O Hf Hf Hf O O O O O O Hf O O O Hf Hf O O Hf Hf O O O O O O O O V O Sc O O V V Sc O O V O O O O O O V V O", "tags": "10001101011011010100010001101011110100110100101110011000110110110010001012112222121121221212222111111221211221212112211222212111121221121112221211111111111111111111111111", "positions_angstrom": [[0.267, 5.579, 12.92], [0.661, 9.747, 8.323], [6.392, 0.08, 6.058], [7.056, 6.276, 7.948], [9.32, 1.282, 11.938], [6.592, 4.439, 9.804], [3.548, 4.322, 8.569], [1.14, 0.391, 12.688], [1.014, 5.761, 5.7], [1.58, 9.182, 10.704], [5.612, 8.756, 13.38], [2.032, 4.522, 5.999], [4.223, 7.003, 11.852], [6.672, 9.378, 10.125], [0.21, 8.219, 6.205], [8.632, 2.151, 9.608], [8.786, 9.761, 7.047], [3.716, 5.366, 9.799], [6.623, 9.384, 8.472], [3.448, 2.837, 9.217], [7.683, 5.137, 8.878], [4.583, 8.557, 12.124], [4.848, 4.446, 7.6], [6.923, 8.059, 6.122], [3.56, 4.6, 5.347], [10.342, 6.202, 9.695], [5.196, 4.564, 11.935], [0.083, 6.417, 8.111], [1.532, 10.314, 9.565], [8.781, 2.547, 8.072], [7.551, 8.136, 10.716], [2.664, 4.891, 12.175], [1.711, 9.404, 12.316], [3.293, 9.388, 12.619], [0.452, 0.403, 5.944], [0.771, 3.055, 12.079], [10.4, 6.648, 6.501], [6.131, 1.59, 6.625], [0.809, 5.084, 10.344], [8.959, 7.496, 13.018], [1.228, 3.154, 5.55], [1.101, 4.634, 11.906], [7.602, 1.926, 7.184], [0.953, 1.858, 6.511], [10.026, 7.368, 10.778], [5.069, 4.354, 5.993], [8.799, 5.691, 9.856], [5.19, 9.162, 10.746], [7.268, 2.905, 11.76], [2.431, 1.623, 7.12], [10.278, 2.245, 7.565], [0.414, 1.508, 11.747], [8.042, 1.653, 11.027], [3.51, 1.493, 8.312], [5.62, 2.829, 5.673], [5.017, 1.381, 7.779], [8.493, 7.065, 11.507], [6.717, 4.413, 11.436], [8.871, 6.285, 6.015], [3.957, 5.47, 11.417], [0.858, 1.153, 10.209], [7.275, 6.494, 6.356], [7.577, 5.707, 11.933], [10.438, 7.065, 13.55], [2.263, 4.556, 7.611], [8.531, 4.134, 7.94], [7.176, 0.321, 10.711], [10.399, 9.663, 6.877], [6.222, 5.468, 5.601], [3.064, 0.186, 9.122], [1.024, 8.201, 13.117], [7.186, 9.444, 6.937], [7.247, 9.393, 15.366], [4.007, 10.174, 24.641], [3.974, 1.803, 21.016], [9.277, 7.68, 20.451], [9.244, 2.527, 22.639], [7.504, 7.733, 24.595], [7.51, 10.176, 24.644], [5.755, 3.774, 24.223], [7.34, 5.196, 19.325], [7.506, 1.116, 23.118], [5.841, 6.774, 18.896], [7.626, 3.791, 20.754], [4.005, 2.481, 24.59], [2.122, 2.592, 20.497], [4.01, 6.361, 23.118], [9.257, 10.497, 22.83], [2.47, 4.493, 19.664], [4.004, 4.924, 24.649], [3.415, 7.554, 18.849], [2.25, 2.52, 22.638], [0.51, 4.92, 24.653], [9.252, 7.774, 22.638], [5.759, 10.498, 22.826], [8.513, 3.137, 18.481], [0.494, 1.115, 18.058], [0.918, 4.163, 17.437], [0.509, 5.248, 19.018], [9.121, 6.108, 19.058], [0.47, 9.904, 15.984], [5.759, 9.026, 24.216], [5.752, 2.524, 22.635], [4.02, 5.632, 19.277], [7.505, 4.925, 24.653], [9.201, 2.449, 20.469], [2.826, 8.028, 16.225], [0.5, 2.478, 24.594], [9.254, 3.775, 24.228], [5.674, 8.11, 20.497], [5.758, 5.245, 22.834], [5.416, 4.273, 19.63], [7.507, 6.364, 23.123], [4.04, 6.593, 21.042], [4.056, 9.231, 20.969], [2.26, 9.023, 24.216], [0.51, 6.358, 23.121], [5.833, 2.588, 20.609], [7.899, 0.615, 17.335], [2.266, 7.77, 22.631], [7.499, 2.482, 24.596], [4.014, 7.731, 24.589], [9.258, 5.248, 22.841], [2.413, 8.313, 20.526], [4.006, 1.112, 23.116], [4.507, 8.11, 17.233], [7.118, 2.712, 15.958], [7.352, 1.259, 20.979], [0.65, 1.302, 20.953], [0.515, 7.729, 24.588], [7.475, 6.538, 20.972], [2.258, 5.242, 22.831], [9.258, 9.027, 24.221], [1.955, 1.814, 15.92], [5.579, 6.988, 15.945], [0.508, 10.17, 24.647], [0.928, 8.002, 16.559], [4.294, 0.716, 17.976], [5.355, 9.472, 18.645], [2.255, 10.494, 22.827], [0.506, 1.11, 23.12], [2.256, 3.774, 24.223], [0.532, 6.591, 20.891], [5.759, 7.773, 22.631], [5.968, 1.008, 14.27], [4.042, 5.045, 17.202], [9.238, 0.585, 19.626], [5.535, 4.35, 14.899], [2.029, 9.84, 19.06], [5.802, 1.514, 18.887], [5.866, 9.836, 14.776], [9.689, 2.051, 15.838], [2.592, 3.34, 17.104], [2.907, 2.03, 18.644], [6.881, 5.008, 17.262], [0.259, 10.128, 19.379], [5.565, 5.317, 16.296], [7.311, 0.072, 19.179], [1.09, 6.91, 18.164], [3.923, 2.607, 14.009], [0.529, 1.058, 16.386], [9.916, 8.868, 18.59], [4.695, 9.937, 16.226], [7.531, 8.938, 20.293], [0.017, 6.992, 15.158], [0.398, 9.148, 20.858], [0.232, 3.705, 20.375], [5.191, 2.492, 14.94], [8.298, 2.191, 16.94], [4.505, 2.165, 16.519]]}, "structure_after_r2SCAN": {"cell_angstrom": [10.5, 10.5, 30.0], "elements": "O O O O O O Si O O O O Si O Si O O O O O O Si Si O O O Si O O Si Si O O Si O O O Si Si O O O Si O Si O Si O O O O O Si Si Si O O Si Si O Si O Si O Si O O O Si O O O Si O O O Hf O O O Hf Hf Hf O O O Hf Hf O O O O O O O O O O O Hf O O Hf O Hf O Hf O O Hf Hf O O Hf O O Hf Hf Hf O O O O O Hf Hf Hf O O O O O O Hf O O O Hf Hf O O Hf Hf O O O O O O O O V O Sc O O V V Sc O O V O O O O O O V V O", "tags": "10001101011011010100010001101011110100110100101110011000110110110010001012112222121121221212222111111221211221212112211222212111121221121112221211111111111111111111111111", "positions_angstrom": [[0.329, 5.532, 12.938], [0.661, 9.747, 8.323], [6.392, 0.08, 6.058], [7.056, 6.276, 7.948], [9.272, 1.255, 11.934], [6.588, 4.47, 9.814], [3.548, 4.322, 8.569], [1.097, 0.334, 12.693], [1.014, 5.761, 5.7], [1.621, 9.164, 10.704], [5.721, 8.492, 13.12], [2.032, 4.522, 5.999], [3.98, 7.028, 11.761], [6.676, 9.4, 10.118], [0.21, 8.219, 6.205], [8.617, 2.163, 9.615], [8.786, 9.761, 7.047], [3.691, 5.381, 9.77], [6.623, 9.384, 8.472], [3.448, 2.837, 9.217], [7.683, 5.137, 8.878], [4.538, 8.514, 11.998], [4.848, 4.446, 7.6], [6.923, 8.059, 6.122], [3.56, 4.6, 5.347], [10.337, 6.173, 9.694], [5.217, 4.7, 11.908], [0.083, 6.417, 8.111], [1.538, 10.298, 9.567], [8.781, 2.547, 8.072], [7.621, 8.241, 10.786], [2.682, 4.759, 12.143], [1.762, 9.384, 12.317], [3.36, 9.448, 12.596], [0.452, 0.403, 5.944], [0.722, 3.01, 12.077], [10.4, 6.648, 6.501], [6.131, 1.59, 6.625], [0.813, 5.062, 10.346], [9.089, 7.481, 13.081], [1.228, 3.154, 5.55], [1.104, 4.574, 11.895], [7.602, 1.926, 7.184], [0.953, 1.858, 6.511], [10.037, 7.352, 10.769], [5.069, 4.354, 5.993], [8.82, 5.64, 9.848], [5.168, 9.099, 10.629], [7.263, 2.96, 11.775], [2.431, 1.623, 7.12], [10.278, 2.245, 7.565], [0.373, 1.459, 11.753], [8.003, 1.68, 11.03], [3.51, 1.493, 8.312], [5.62, 2.829, 5.673], [5.017, 1.381, 7.779], [8.546, 7.138, 11.574], [6.736, 4.489, 11.441], [8.871, 6.285, 6.015], [3.906, 5.466, 11.38], [0.832, 1.113, 10.222], [7.275, 6.494, 6.356], [7.617, 5.774, 11.936], [10.569, 7.016, 13.6], [2.263, 4.556, 7.611], [8.531, 4.134, 7.94], [7.09, 0.376, 10.701], [10.399, 9.663, 6.877], [6.222, 5.468, 5.601], [3.064, 0.186, 9.122], [1.15, 8.127, 13.096], [7.186, 9.444, 6.937], [7.65, 9.08, 14.85], [4.112, 9.742, 24.179], [4.129, 1.394, 20.536], [9.329, 7.286, 20.027], [9.348, 2.096, 22.178], [7.608, 7.302, 24.134], [7.614, 9.745, 24.182], [5.859, 3.344, 23.762], [7.512, 4.836, 18.851], [7.611, 0.685, 22.657], [6.078, 6.41, 18.423], [7.778, 3.397, 20.268], [4.11, 2.05, 24.129], [2.31, 2.124, 19.98], [4.114, 5.93, 22.656], [9.361, 10.066, 22.368], [2.699, 4.025, 19.234], [4.109, 4.493, 24.187], [3.951, 7.381, 18.538], [2.354, 2.09, 22.176], [0.614, 4.489, 24.191], [9.356, 7.344, 22.176], [5.863, 10.067, 22.364], [8.74, 2.769, 18.028], [0.713, 0.877, 17.731], [1.161, 3.997, 16.996], [0.694, 4.853, 18.696], [9.33, 5.743, 18.575], [0.833, 9.595, 15.749], [5.864, 8.595, 23.754], [5.857, 2.093, 22.174], [4.141, 5.313, 18.75], [7.609, 4.494, 24.191], [9.338, 2.052, 19.997], [3.092, 7.804, 16.074], [0.604, 2.047, 24.132], [9.358, 3.344, 23.766], [5.648, 7.78, 20.023], [5.863, 4.814, 22.372], [5.551, 4.0, 19.222], [7.611, 5.933, 22.662], [4.091, 6.171, 20.575], [4.051, 8.842, 20.571], [2.365, 8.592, 23.754], [0.615, 5.927, 22.659], [5.969, 2.285, 20.165], [7.98, 0.236, 16.894], [2.37, 7.339, 22.17], [7.604, 2.051, 24.134], [4.118, 7.3, 24.127], [9.362, 4.817, 22.379], [2.465, 7.787, 20.053], [4.111, 0.681, 22.654], [4.88, 7.861, 16.821], [7.33, 2.397, 15.53], [7.469, 0.889, 20.525], [0.806, 0.833, 20.459], [0.62, 7.298, 24.126], [7.669, 6.094, 20.519], [2.363, 4.812, 22.369], [9.362, 8.596, 23.759], [2.124, 1.568, 15.483], [5.838, 6.663, 15.499], [0.612, 9.739, 24.185], [1.23, 7.814, 16.644], [4.658, 0.541, 17.383], [5.571, 9.282, 18.236], [2.359, 10.064, 22.365], [0.61, 0.679, 22.659], [2.36, 3.343, 23.762], [0.596, 6.173, 20.518], [5.864, 7.342, 22.17], [6.363, 0.752, 13.775], [4.243, 4.71, 16.705], [9.362, 0.193, 19.148], [5.813, 4.074, 14.391], [2.024, 9.299, 18.494], [6.077, 1.342, 18.383], [6.256, 9.614, 14.368], [9.862, 1.623, 15.43], [2.781, 3.074, 16.624], [3.18, 1.648, 18.105], [7.07, 4.628, 16.799], [0.395, 9.744, 19.045], [5.786, 4.996, 15.819], [7.436, -0.298, 18.778], [1.714, 6.558, 18.252], [4.287, 2.277, 13.338], [0.76, 0.76, 16.054], [10.075, 8.423, 18.198], [5.094, 9.664, 15.768], [7.611, 8.532, 19.864], [0.25, 6.895, 15.206], [0.513, 8.756, 20.482], [0.418, 3.272, 19.937], [5.495, 2.232, 14.347], [8.468, 1.801, 16.514], [4.72, 1.937, 15.903]]}, "run_times": ["melt and quench of 2 cells with the learned potential PET-MAD, 64 runs (170 atoms): 3,135 to 6,532 s each on 4 vCPUs (AMD EPYC).", "r²SCAN relaxation, 127 runs (170 atoms): 95 to 1,466 s each on 16 vCPUs (AMD EPYC, Intel Xeon).", "HSE06 single point, 4 runs (170 atoms): 606 to 835 s each on 16 vCPUs (AMD EPYC)."]}